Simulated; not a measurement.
{"formula": "Rb2NiBr4Cl2", "space_group": "I4/mmm", "property": "magnetic ground state among collinear orders", "method": {"name": "r²SCAN+U+rVV10 (U = 2.4 eV on Ni)", "program": "dft", "known_error": "On oxides and halides with a U in our tests, it told rightly whether a magnet has a net moment or is an antiferromagnet in 158 of 184, missed measured ordered moments by 0.3 μB on average, and gave an order to 10 of 11 that really have none. Its competing phases and elements may have used any of our builds. Put on one zero, their energies agreed within 0.13 meV per atom in nine of ten, but about one magnetic run in fifty ended in another state."}, "notes": ["The moments are spins alone, and a site's is that within a sphere whose radius is about 0.4 of its atom's shortest bond.", "The polarisation is averaged over about 0.1 eV.", "Moments that are too large can reverse the polarisation's sign, as they do in iron."], "caution": "Some of these results are doubtful; see the notes after them.", "structure": {"cell": {"a": 6.876, "c": 10.527}, "sites": [["Rb", "4d", 0, 0.5, 0.25], ["Ni", "2a", 0, 0, 0], ["Br", "8h", 0.252, 0.252, 0], ["Cl", "4e", 0, 0, 0.2158]], "relaxed_in": "r²SCAN+U+rVV10 (U = 2.4 eV on Ni)", "starting_structure": "a calculated one from the Alexandria database"}, "values": {"magnetic_order": "ferromagnetic", "kind_of_order_is_decided_in_this_method": true, "net_moment_μB_per_formula_unit": 0.3, "magnetisation_T": 0.014, "site_moments_μB": {"Ni": 1.04, "Br": -0.1, "Cl": -0.07}, "spin_polarisation_at_fermi_level_percent": 49, "list_of_orders": [{"order": "parallel spins on Ni", "energy_meV_per_magnetic_atom": 0}, {"order": "spins opposed in none of the Ni–Ni pairs at 6.88 Å and half at 7.17 Å", "energy_meV_per_magnetic_atom": 9.4}, {"order": "spins opposed in none of the Ni–Ni pairs at 6.88 Å and all at 7.17 Å", "energy_meV_per_magnetic_atom": 16.0}, {"order": "spins opposed in half of the Ni–Ni pairs at 6.88 Å and half at 7.17 Å", "energy_meV_per_magnetic_atom": 69}, {"order": "spins opposed in all of the Ni–Ni pairs at 6.88 Å and half at 7.17 Å", "energy_meV_per_magnetic_atom": 112}]}, "ground_state": {"method": "r²SCAN+U+rVV10", "program": "dft", "energy_above_hull_meV_per_atom": 132}, "notes_on_the_results": {"notes": ["By their coarse meshes of k-points, the list's energies can be several meV off.", "This is the lowest state found from eight collinear starts. The list's distances and energies, per Ni, are from rougher runs with fewer k-points, on the structure relaxed from parallel spins. With the two compared states relaxed and with the full k-points, the best other state of short period (spins opposed in none of the pairs at 6.88 Å and all at 7.17 Å) lies 18.5 meV per Ni higher. An order that turns over less often, as with two layers up and two down, or unevenly, as with one spin in four, lies closer to parallel spins, at +8.4 meV per Ni with the full k-points, but isn't counted as the best other state. The list leaves out the state without moments, which lies at +164.", "The electrons with a U may settle in several states, and this is the lowest that a search found in this cell.", "It isn't a half-metal: the minority spin has a gap of 1.23 eV, but the Fermi level lies 0.22 eV below it.", "The crystal comes out as a metal with its U, which suits insulators: a U favours moments, and an order of charges or orbitals that would open a gap can be missed."]}}